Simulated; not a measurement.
{"material": "amorphous Ge₄₅Sb₁₁Se₂₉Te₁₅", "nominal_atomic_percent": {"Ge": 45.0, "Sb": 11.0, "Se": 29.0, "Te": 15.0}, "how_its_cells_were_made": "A learned potential (a NEP) cooled 6 melts of about 100 atoms (starting temperature 1200 K) at 0.7 K/ps, under 0.3 GPa, and another, PET-MAD, annealed them. VASP, in r²SCAN+rVV10 without spin, then relaxed each glass's atoms and volume at 0 K. The melts were cooled under a load, which was chosen to bring six trial glasses near their measured densities. So fast a quench leaves more disorder than a real glass has, and the composition may really crystallise or unmix.", "cell": "Number 3 of 6. One cell's values scatter about the glass's.", "atoms_in_the_cell": {"Ge": 44, "Sb": 10, "Se": 28, "Te": 15}, "structure": {"method": "A learned potential's quench, last relaxed in r²SCAN+rVV10 by our DFT code.", "cubic_cell_side_angstrom": 13.966, "positions_angstrom": {"Ge": [[3.05, 11.6, 1.27], [11.67, 8.24, 3.9], [13.79, 12.23, 11.43], [8.98, 12.0, 8.0], [0.89, 5.3, 10.48], [11.23, 5.11, 11.42], [7.43, 1.78, 0.8], [4.83, 1.84, 0.74], [2.73, 4.41, 13.33], [7.73, 10.53, 6.45], [3.41, 0.4, 9.02], [5.27, 8.23, 2.17], [6.58, 11.79, 0.75], [6.07, 10.86, 10.72], [8.98, 7.17, 2.11], [7.9, 11.0, 4.08], [12.3, 12.87, 9.58], [2.23, 1.26, 3.55], [12.2, 5.26, 2.39], [3.34, 5.46, 4.52], [0.97, 13.04, 3.79], [5.68, 4.39, 8.51], [12.18, 13.22, 6.16], [9.46, 4.67, 13.15], [3.03, 7.55, 3.11], [3.2, 11.04, 7.89], [0.77, 10.94, 5.37], [6.87, 7.18, 5.72], [1.08, 9.12, 3.58], [5.5, 10.04, 7.49], [2.29, 3.58, 7.14], [5.49, 3.94, 4.72], [8.11, 6.78, 12.86], [5.83, 4.26, 11.89], [10.54, 3.75, 1.18], [5.94, 0.54, 8.79], [7.35, 12.73, 9.71], [5.91, 10.55, 2.77], [13.43, 7.22, 9.66], [1.29, 10.21, 11.13], [9.5, 8.3, 9.99], [6.71, 10.09, 12.96], [11.37, 12.13, 3.08], [12.14, 0.67, 12.66]], "Sb": [[10.57, 4.58, 8.85], [3.4, 13.33, 6.49], [1.32, 2.78, 9.52], [8.74, 13.38, 0.92], [1.01, 4.57, 3.35], [5.59, 7.69, 13.48], [10.79, 1.07, 10.28], [8.96, 13.41, 3.79], [0.92, 8.39, 13.28], [13.48, 9.87, 1.44]], "Se": [[3.19, 9.64, 13.86], [11.56, 1.55, 0.86], [4.56, 12.94, 0.02], [8.02, 2.78, 12.53], [12.72, 0.26, 4.0], [13.89, 13.43, 7.79], [4.79, 8.25, 6.04], [7.27, 2.5, 9.05], [3.79, 11.42, 3.51], [2.29, 5.86, 6.69], [8.57, 3.17, 2.41], [0.57, 0.45, 12.11], [13.85, 7.36, 4.7], [6.11, 8.85, 9.49], [1.06, 2.32, 5.45], [11.73, 7.52, 11.43], [4.53, 2.81, 6.82], [12.08, 10.95, 5.33], [8.13, 6.26, 10.45], [10.97, 10.98, 8.92], [8.75, 8.35, 6.53], [1.49, 2.52, 1.66], [11.81, 7.58, 1.39], [0.85, 12.47, 1.33], [6.75, 6.64, 3.33], [1.78, 6.33, 1.37], [9.2, 9.67, 2.55], [7.3, 5.02, 6.6]], "Te": [[0.74, 9.32, 8.7], [3.07, 6.41, 11.42], [11.9, 12.01, 13.19], [8.85, 13.26, 11.68], [4.84, 1.32, 3.4], [6.22, 13.65, 6.28], [10.29, 5.89, 4.22], [9.9, 0.32, 7.05], [5.12, 4.59, 0.63], [12.62, 2.72, 8.22], [13.46, 4.25, 12.5], [3.88, 2.43, 11.49], [11.81, 6.8, 7.68], [9.2, 9.26, 12.7], [3.53, 11.88, 10.51]]}}, "density": {"method": "The volume that VASP's r²SCAN+rVV10 gave after the learned potential's quench.", "known_error": "It was about 4% under the measured density in 32 chalcogenide glasses and films.", "g_per_cm3": 5.2}, "thermal_conductivity": {"method": "Calculated by the harmonic theory of Allen and Feldman, in r²SCAN+rVV10 without spin, by our plane-wave PAW DFT code. That relaxed the cell's atoms again at its volume, to 0.003 eV/Å, and found its force constants by perturbation theory, at 300 eV and Γ. They were interpolated to 4×4×4 wavevectors. The long-ranged forces of the Born charges are left out in this cell, where the filled and empty levels at that k-point, which may be a defect's, lie within 0.5 eV, and the levels there are smeared by 0.05 eV. A mode's diffusivity sums its couplings to the others by the heat flux, and we gave that sum's delta function a Gaussian's standard deviation of 0.39 meV, which is four spacings of the lower half of the modes. The modes have Bose–Einstein statistics, and the structure is frozen at every temperature. Anharmonicity, the long free paths of sound waves, any electrons' heat and a film's interfaces are left out.", "known_error": "It usually reads low, and it failed its check on changes. For about 35 chalcogenide glasses and films at room temperature, it gave a median of about 0.75 of the measured value, and 0.6 to 1.15 for eight in ten. Most bulk selenides read about 0.7, as did Ge₂Sb₂Te₅, the best-measured film, while one laboratory's films and two Te-rich glasses mostly read high. It followed the changes among bulk Ge–Ga–Se glasses, but among like tellurides it did worse than assuming none. Other temperatures are unchecked, and many such glasses soften or crystallise below 600 K.", "at_300_k_w_per_m_k": 0.178, "along_x_y_and_z_at_300_k_w_per_m_k": [0.198, 0.172, 0.165], "by_temperature_w_per_m_k": {"100 K": 0.162, "150 K": 0.171, "200 K": 0.175, "250 K": 0.177, "300 K": 0.178, "400 K": 0.179, "500 K": 0.18, "600 K": 0.18}}, "run_times": ["r²SCAN+rVV10 relaxation, perturbation theory and Allen–Feldman sums in our DFT code (97 atoms): 761 s on 16 vCPUs (AMD EPYC)."]}